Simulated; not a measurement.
{"formula": "Bi3InS6", "space_group": "Cmc2_1", "property": "orbital make-up of the electronic states", "method": {"name": "r²SCAN+rVV10, with Löwdin's projections of the states", "program": "our DFT code", "known_error": "In our tests on 61 crystals, our DFT code and VASP agreed within 0.05 eV on a centre and 1 point on a share nine times in ten, but another choice of orbitals often changes a share by 10 to 60% of itself, and typically moves a centre by 0.1 eV, or by 0.3 for an early metal's d and 0.7 for a metal's p."}, "notes": ["Our DFT code projects the states on free atoms' orbitals, made orthogonal by Löwdin's method, and our own script averages over energy, so counts and shares are approximate.", "A shell's centre is the mean energy of the middle 80% of its filled states, over all its element's atoms, and its marks are the means around their 10% and 90% points. Its count includes its share of the bonds, so a formally empty shell has one too.", "Energies are from the valence-band top, and states are counted down to −17 eV. A shell may have gaps between its marks, so its centre is a mean and needn't be a level. Weight in a distant band can pull a mark far out, and the centre too.", "The shares of the highest filled and the lowest empty state are means over any states that are degenerate with them. Those within 0.3 eV can differ, since a flatter band nearby can outweigh that state.", "The rest of the states lies in shells that aren't named, such as most elements' outer s, or in no orbital, as between the atoms.", "These states are calculated without spin–orbit coupling, which would split Bi 6p and In 5p.", "The remaining notes are on the crystal's structure and ground state.", "Without spin–orbit coupling, the gap in r²SCAN+rVV10 of a compound of Pb, Bi or Po can be far wider than the real one, as it is in PbTe and Bi₂Te₃.", "With spin–orbit coupling a gap in r²SCAN+rVV10 is usually too narrow, so it needn't be nearer the real one than the gap without."], "structure": {"cell": {"a": 11.064, "b": 13.673, "c": 6.662}, "sites": [["Bi", "4a", 0, 0.0997, 0], ["Bi", "8b", 0.1879, 0.3968, 0.0693], ["In", "4a", 0, 0.3024, 0.6058], ["S", "4a", 0, 0.2775, 0.2459], ["S", "4a", 0, 0.4632, 0.7747], ["S", "8b", 0.1617, 0.03, 0.2828], ["S", "8b", 0.1707, 0.2299, 0.7981]], "relaxed_in": "r²SCAN+rVV10", "starting_structure": "a calculated one from the Alexandria database"}, "values": {"filled_shells": {"Bi 6s": {"electrons_per_atom": 2.0, "centre_eV": -9.68, "lower_mark_eV": -13.1, "upper_mark_eV": -2.7}, "Bi 6p": {"electrons_per_atom": 2.1, "centre_eV": null, "lower_mark_eV": null, "upper_mark_eV": -1.6}, "In 5s": {"electrons_per_atom": 1.0, "centre_eV": -6.4, "lower_mark_eV": -12.9, "upper_mark_eV": -3.7}, "In 5p": {"electrons_per_atom": 1.6, "centre_eV": null, "lower_mark_eV": null, "upper_mark_eV": -1.4}, "S 3p": {"electrons_per_atom": 4.7, "centre_eV": -2.0, "lower_mark_eV": -4.8, "upper_mark_eV": -0.4}}, "shares_within_0.3_eV_of_the_valence_band_top_percent": {"S 3p": 87, "Bi 6s": 9, "Bi 6p": 2, "the rest": 2}, "shares_within_0.3_eV_of_the_conduction_band_bottom_percent": {"Bi 6p": 61, "S 3p": 18, "In 5s": 4, "In 5p": 2, "the rest": 15}, "shares_of_the_highest_filled_state_percent": {"S 3p": 86, "Bi 6s": 11, "Bi 6p": 1, "the rest": 1}, "shares_of_the_lowest_empty_state_percent": {"Bi 6p": 55, "S 3p": 19, "In 5s": 7, "In 5p": 3, "Bi 6s": 1, "the rest": 16}}, "ground_state": {"method": "r²SCAN+rVV10", "program": "our DFT code", "energy_above_hull_meV_per_atom": 61, "magnetic_order": "none"}, "notes_on_the_results": {"notes": ["Part of Bi 6p lies far down, among the s bands, which pull its lower mark down to −11.7 eV, and can pull its centre too, which comes out at −4.00 eV, so neither is given as a value.", "Part of In 5p lies far down, among the s bands, which pull its lower mark down to −13.0 eV, and can pull its centre too, which comes out at −5.93 eV, so neither is given as a value."]}, "run_times": {"this_property": ["Our DFT code, r²SCAN+rVV10 single point with density of states (20 atoms, 36 k-points, 441-point k-mesh for the density of states): 64 s on 16 vCPUs (AMD EPYC)."]}}